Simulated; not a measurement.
{"formula": "Be2TeSe", "space_group": "I-42d", "property": "Seebeck coefficient against doping and temperature", "of": {"carriers": "holes"}, "method": {"name": "Boltzmann equation at a constant relaxation time, on HSE06's bands with spin–orbit coupling, as our own script fitted them to its levels and r²SCAN's", "program": "The DFT code and BoltzTraP2 26.3.1"}, "notes": ["BoltzTraP2 interpolated the bands from 212 k-points that symmetry leaves distinct, and misses further points near the edges by about 1 meV.", "Each mass is that of one parabolic band with as many holes and the same conductivity or Seebeck coefficient.", "The values without an axis are for grains of all orientations side by side.", "While one sign of carrier conducts, the coefficient depends on how the relaxation time changes with energy, and not on its length. The second set of values has scattering in proportion to the density of states, which in doped crystals missed measurements by more, nearly always falling short, and sometimes had the wrong sign.", "The highest power factor is sought among the dopings of 10¹⁷ to 10²¹ per cm³ that give the coefficient the carriers' own sign, and leave the Fermi level within 0.5 eV of the gap.", "Doping only moves the Fermi level in the static crystal's bands, which is crude at 10²¹ per cm³. Phonon drag and polarons are left out, and whether the crystal can be so doped or so heated isn't calculated.", "The remaining notes are on the crystal's structure and ground state.", "The gap in r²SCAN is typically 20 to 30% too narrow, by our tests.", "With spin–orbit coupling a gap in r²SCAN is usually too narrow, so it needn't be nearer the real one than the gap without."], "caution": "Some of these results are doubtful; see the notes after them.", "values": {"net_doping_per_cm3": [1e+18, 1e+19, 1e+20, 1e+21], "seebeck_coefficient_microvolt_per_K": {"300 K": [451, 264, 115, 36], "600 K": [570, 374, 194, 71], "900 K": [636, 439, 250, 102]}, "seebeck_coefficient_with_scattering_by_density_of_states_microvolt_per_K": {"300 K": [347, 171, 65, 14], "600 K": [478, 285, 124, 29], "900 K": [548, 352, 172, 46]}, "seebeck_coefficient_by_axis_microvolt_per_K": {"a": {"300 K": [457, 270, 116, 36], "600 K": [572, 376, 194, 70], "900 K": [636, 439, 249, 100]}, "c": {"300 K": [440, 255, 113, 37], "600 K": [566, 371, 193, 73], "900 K": [637, 440, 252, 106]}}, "conductivity_over_relaxation_time_1e18_per_ohm_m_s": {"300 K": [0.051, 0.5, 4.8, 40], "600 K": [0.047, 0.47, 4.6, 39], "900 K": [0.045, 0.45, 4.4, 38]}, "conductivity_over_relaxation_time_by_axis_1e18_per_ohm_m_s": {"a": {"300 K": [0.048, 0.48, 4.8, 39], "600 K": [0.047, 0.46, 4.5, 38], "900 K": [0.044, 0.44, 4.3, 37]}, "c": {"300 K": [0.056, 0.54, 4.9, 41], "600 K": [0.049, 0.49, 4.7, 41], "900 K": [0.046, 0.46, 4.5, 40]}}, "fermi_level_below_the_valence_band_top_eV": {"300 K": [-0.06, 0.01, 0.1, 0.35], "600 K": [-0.19, -0.07, 0.07, 0.34], "900 K": [-0.35, -0.17, 0.02, 0.33]}, "conductivity_mass_in_electron_masses": {"300 K": [0.55, 0.56, 0.58, 0.71], "600 K": [0.59, 0.6, 0.61, 0.72], "900 K": [0.63, 0.63, 0.65, 0.74]}, "seebeck_mass_in_electron_masses": {"300 K": [0.72, 0.76, 0.92, 1.2], "600 K": [0.91, 0.92, 0.98, 1.2], "900 K": [1.0, 1.0, 1.0, 1.2]}, "highest_power_factor_over_relaxation_time_1e10_W_per_m_K2_s": {"300 K": 6.4, "600 K": 20, "900 K": 40}, "doping_at_that_power_factor_per_cm3": {"300 K": 1e+20, "600 K": 5e+20, "900 K": 8e+20}, "seebeck_coefficient_at_that_power_factor_microvolt_per_K": {"300 K": 107, "600 K": 102, "900 K": 114}, "gap_of_these_bands_eV": 2.74}, "structure": {"cell": {"a": 5.412, "c": 10.811}, "sites": [["Be", "8d", 0.2779, 0.25, 0.125], ["Te", "4a", 0, 0, 0], ["Se", "4b", 0, 0, 0.5]], "relaxed_in": "r²SCAN", "starting_structure": "a calculated one from the Alexandria database"}, "ground_state": {"method": "r²SCAN", "program": "dft", "energy_above_hull_meV_per_atom": 28, "magnetic_order": "none"}, "notes_on_the_results": {"notes": ["The bands are r²SCAN's, corrected by a fit to HSE06's own levels at 54 k-points. Near the edges the fit misses a point that is left out of it by about 1 meV, on average.", "The bands have a gap of 2.74 eV, against a gap of 2.43 eV in r²SCAN with spin–orbit coupling.", "Within 0.3 eV of their top, the valence bands have maxima at Γ (one valley) and at Γ (one valley, 0.06 eV lower)."], "on_the_method": {"known_error": "In our only tests with gaps over 1 eV in r²SCAN, on three oxides and TiCoSb, whose gaps reach 2.2 eV, it fell short of all 14 measured coefficients, typically by a third."}}, "run_times": {"this_property": ["r²SCAN+SOC single point with band energies, 3 runs (8 atoms, 75 k-points): from 10 s (bands at 30 k-points) to 23 s (bands at 110 k-points) on 16 vCPUs (AMD EPYC), summing to 52 s.", "r²SCAN+SOC single point with band energies, 3 runs (8 atoms, 75 k-points): from 15 s (bands at 5 k-points) to 22 s (bands at 8 k-points) on 4 vCPUs (AMD EPYC), summing to 56 s.", "Gaussian-process model of a hybrid's correction to the bands, 3 runs: 1 s each on 4 vCPUs (Intel Xeon), summing to 3 s.", "HSE06+SOC single point with band energies, 2 runs (8 atoms, 32 k-points, light settings): 2.5 min (bands at 20 k-points) and 3.0 min (bands at 26 k-points) on 16 vCPUs (AMD EPYC).", "BoltzTraP2, band interpolation and Boltzmann transport (8 atoms, 18 bands, 212 irreducible k-points): 12 s on 4 vCPUs (Intel Xeon).", "BoltzTraP2, band interpolation and search for valleys (8 atoms, 18 bands, 212 irreducible k-points): 12 s on 4 vCPUs (Intel Xeon).", "Together these used 1.8 vCPU-hours."]}}